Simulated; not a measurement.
{"formula": "BaSnF4", "space_group": "P4/nmm", "property": "Seebeck coefficient against doping and temperature", "of": {"carriers": "holes"}, "method": {"name": "Boltzmann equation at a constant relaxation time, on HSE06's bands with spin–orbit coupling, as our own script fitted them to its levels and r²SCAN's", "program": "The DFT code and BoltzTraP2 26.3.1", "known_error": "In our only tests with gaps over 1 eV in r²SCAN, on three oxides and TiCoSb, whose gaps reach 2.2 eV, it fell short of all 14 measured coefficients, typically by a third. Our checks add no k-points between the lines that a note describes, so a value can occasionally be off by several times what they show, above all where many bands cross near an edge, as in a supercell."}, "notes": ["Each mass is that of one parabolic band with as many holes and the same conductivity or Seebeck coefficient.", "While one sign of carrier conducts, the coefficient depends on how the relaxation time changes with energy, and not on its length. The second set of values has scattering in proportion to the density of states, which in doped crystals missed measurements by more, nearly always falling short, and sometimes had the wrong sign.", "Doping only moves the Fermi level in the static crystal's bands, which is crude at 10²¹ per cm³. Phonon drag and polarons are left out, and whether the crystal can be so doped or so heated isn't calculated.", "The remaining notes are on the crystal's structure and ground state.", "The gap of a halide in r²SCAN+rVV10 is typically 25 to 35% too narrow, by our tests."], "caution": "Some of these results are doubtful; see the notes after them.", "structure": {"origin_choice": 2, "cell": {"a": 4.307, "c": 10.822}, "sites": [["Ba", "2c", 0.25, 0.25, 0.1367], ["Sn", "2c", 0.25, 0.25, 0.6199], ["F", "2a", 0.75, 0.25, 0], ["F", "2c", 0.25, 0.25, 0.8116], ["F", "4f", 0.75, 0.25, 0.3186]], "relaxed_in": "r²SCAN+rVV10", "starting_structure": "a calculated one from the Materials Project"}, "values": {"net_doping_per_cm3": [1e+18, 1e+19, 1e+20, 1e+21], "seebeck_coefficient_microvolt_per_K": {"300 K": [732, 534, 336, 144], "600 K": [792, 594, 395, 198], "900 K": [818, 620, 421, 222]}, "seebeck_coefficient_with_scattering_by_density_of_states_microvolt_per_K": {"300 K": [715, 517, 318, 125], "600 K": [796, 598, 400, 210], "900 K": [848, 649, 451, 258]}, "seebeck_coefficient_by_axis_microvolt_per_K": {"a": {"300 K": [732, 534, 336, 143], "600 K": [792, 593, 395, 197], "900 K": [818, 620, 421, 221]}, "c": {"300 K": [null, null, null, null], "600 K": [null, null, null, null], "900 K": [null, null, null, null]}}, "conductivity_over_relaxation_time_1e18_per_ohm_m_s": {"300 K": [0.012, 0.12, 1.2, 12], "600 K": [0.011, 0.11, 1.1, 10], "900 K": [0.0099, 0.099, 0.98, 9.5]}, "conductivity_over_relaxation_time_by_axis_1e18_per_ohm_m_s": {"a": {"300 K": [0.019, 0.19, 1.9, 18], "600 K": [0.016, 0.16, 1.6, 16], "900 K": [0.015, 0.15, 1.5, 14]}, "c": {"300 K": [null, null, null, null], "600 K": [null, null, null, null], "900 K": [null, null, null, null]}}, "fermi_level_below_the_valence_band_top_eV": {"300 K": [-0.17, -0.11, -0.05, 0.03], "600 K": [-0.38, -0.26, -0.14, 0.0], "900 K": [-0.6, -0.42, -0.24, -0.05]}, "conductivity_mass_in_electron_masses": {"300 K": [2.3, 2.3, 2.3, 2.4], "600 K": [2.6, 2.6, 2.6, 2.7], "900 K": [2.9, 2.9, 2.9, 3.0]}, "seebeck_mass_in_electron_masses": {"300 K": [6.4, 6.3, 6.3, 5.7], "600 K": [5.0, 5.0, 5.0, 4.7], "900 K": [4.1, 4.1, 4.1, 3.8]}, "highest_power_factor_over_relaxation_time_1e10_W_per_m_K2_s": {"300 K": 25, "600 K": 41, "900 K": 47}, "doping_at_that_power_factor_per_cm3": {"300 K": 7e+20, "600 K": 1e+21, "900 K": 1e+21}, "seebeck_coefficient_at_that_power_factor_microvolt_per_K": {"300 K": 168, "600 K": 198, "900 K": 222}, "gap_of_these_bands_eV": 4.38}, "ground_state": {"method": "r²SCAN+rVV10", "program": "dft", "energy_above_hull_meV_per_atom": 0, "magnetic_order": "none"}, "notes_on_the_results": {"notes": ["The bands are r²SCAN's, corrected by a fit to HSE06's own levels at 48 k-points. Near the edges the fit misses a point that is left out of it by about 1 meV, on average.", "The bands have a gap of 4.38 eV, against a gap of 3.82 eV in r²SCAN with spin–orbit coupling.", "Within 0.3 eV of their top, the valence bands have maxima at a point near k = (0.27, 0.27, 0.08) (4 valleys) and at M (one valley, 0.12 eV lower). Here k is in the reciprocal axes of the conventional cell. Valleys with a barrier of under 15 meV between them count as one. Where two bands cross, the interpolation can make the crossing look like a valley.", "The sums count the calculated bands' states within 1.2 eV of the band edges, with BoltzTraP2's limit on the Fermi function's argument (fd._FD_XMAX) set to 60. For the second set, our script finds the mean squared velocity at each energy in bins of 0.005 meV, on up to eight randomly shifted k-meshes.", "BoltzTraP2 interpolated the bands from 666 k-points that symmetry leaves distinct, and misses further points near the edges by about 1 meV. The crystal's lattice planes lie up to 10.8 Å apart, so each k-point near a band edge was put on a line of 16 across the zone, at right angles to those planes. As a check, the sums were repeated with lines of half as many, and with a Fourier series that is smoother from one line to the next, each time with other random shifts. That changes the given tables of Seebeck coefficients and conductivities by 5% or less, with a coefficient's size taken as at least 86 μV/K and at most 500. Any that it changes by over 5%, or doesn't give, is null, as is an axis's coefficient wherever its conductivity is. So is any mass or power factor that rests on one, or itself changes by over 10%, or whose best doping isn't settled. The values along an axis are null wherever it conducts under 2% as well as the best, since the fit's errors of a few meV can exceed the bands' own dispersion along it.", "The values without an axis are for grains of all orientations side by side. It can conduct under 5% as well along c as it does at best, so the coefficient there is of little use.", "The highest power factor is sought among the dopings of 10¹⁷ to 10²¹ per cm³ that give the coefficient the carriers' own sign, and leave the Fermi level within 0.5 eV of the gap. At 600 and 900 K it is still rising at one of those limits."]}, "run_times": {"this_property": ["r²SCAN single point, 2 runs (12 atoms): 11 s (64 k-points) and 20 s (196 k-points) on 4 vCPUs (AMD EPYC).", "r²SCAN single point with band energies, 4 runs (12 atoms, 64 k-points): from 8 s (bands at 4 k-points) to 13 s (bands at 42 k-points) on 4 vCPUs (AMD EPYC), summing to 41 s.", "r²SCAN+SOC single point with band energies, 8 runs (12 atoms, 64 k-points): from 10 s (bands at 6 k-points) to 2.2 min (bands at 118 k-points) on 16 vCPUs, summing to 8.1 min.", "Gaussian-process model of a hybrid's correction to the bands, 3 runs: 1 to 2 s each on 4 vCPUs (AMD EPYC), summing to 4 s.", "HSE06+SOC single point with band energies, 2 runs (12 atoms, 16 k-points, light settings): 2.1 min (bands at 23 k-points) and 2.2 min (bands at 19 k-points) on 16 vCPUs (AMD EPYC).", "BoltzTraP2, band interpolation and Boltzmann transport, 3 runs (12 atoms, 4 bands): from 8 s (362 irreducible k-points) to 11 s (666 irreducible k-points) on 4 vCPUs (Intel Xeon), summing to 29 s.", "BoltzTraP2, band interpolation and search for valleys (12 atoms, 4 bands, 200 irreducible k-points): 2 s on 4 vCPUs (Intel Xeon).", "Together these used 3.4 vCPU-hours."]}}